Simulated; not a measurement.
{"formula": "Ca2ErPaSb4", "space_group": "P2/m", "property": "effective masses", "method": {"name": "r²SCAN+rVV10 without spin–orbit coupling or phonons, as the bare bands' conductivity masses, averaged over each edge's carriers at 300 K", "program": "Our DFT code and BoltzTraP2 26.3.1", "known_error": "We have no test on f bands, whose masses depend strongly on the functional."}, "notes": ["A carrier's mass is the harmonic mean over directions.", "The distance to the next band is the least at one k-point, among the states within 0.1 eV of the edge.", "Real 4f levels, which are left out, can lie within the gap, and then take the place of a band edge.", "In reality an actinide's 5f bands are much changed by spin–orbit coupling and by correlation, which are left out, so the figures for any edge that is made of them are only a rough guide.", "The remaining notes are on the crystal's structure and ground state.", "Few compounds of Pa have been made, so a missing competing phase is likelier than usual.", "Er is calculated as trivalent, with its 4f electrons held in the core, so their moment and levels are left out. Its PAW file is pslibrary's, regenerated with an added f projector that was set by agreement with VASP.", "Spin–orbit coupling, which is left out, splits the 5f bands of protactinium, and may change the band gap markedly.", "Without spin–orbit coupling, a narrow gap in r²SCAN+rVV10 of a compound of Sb, Te, Hg or Tl can be too wide as well as too narrow."], "caution": "Some of these results are doubtful; see the notes after them.", "structure": {"cell": {"a": 7.593, "b": 4.438, "c": 7.69, "beta": 109.28}, "sites": [["Ca", "1a", 0, 0, 0], ["Ca", "1e", 0.5, 0.5, 0], ["Er", "1f", 0, 0.5, 0.5], ["Pa", "1g", 0.5, 0, 0.5], ["Sb", "2m", 0.2489, 0, 0.7347], ["Sb", "2n", 0.2573, 0.5, 0.265]], "relaxed_in": "r²SCAN+rVV10", "starting_structure": "a calculated one from the Alexandria database"}, "values": {"electron_mass_mₑ": 0.46, "electron_masses_by_direction_mₑ": {"at 3° from [101]": 0.33, "along b": 0.35, "at 4° from [10−1]": 1.8}, "electron_density_of_states_mass_mₑ": 0.59, "effective_density_of_conduction_states_at_300_K_per_cm3": 1.1e+19, "conduction_bottom_at": "Γ", "distance_to_the_next_conduction_band_eV": 0.03, "hole_mass_mₑ": 0.61, "hole_masses_by_direction_mₑ": {"along b": 0.42, "along [101]": 0.49, "at 2° from [10−1]": 2.0}, "hole_density_of_states_mass_mₑ": 0.92, "effective_density_of_valence_states_at_300_K_per_cm3": 2.2e+19, "valence_top_at": "Γ", "distance_to_the_next_valence_band_eV": 0.0}, "ground_state": {"method": "r²SCAN+rVV10", "program": "our DFT code", "energy_above_hull_meV_per_atom": 7, "magnetic_order_without_4f_moments": "none"}, "notes_on_the_results": {"notes": ["Spin–orbit coupling, which is left out, may take much of so narrow a gap or invert it, which would make these masses false.", "The remaining notes are on the crystal's structure and ground state.", "A further run in VASP shows that spin–orbit coupling may open, close or invert a gap in the ground state."]}, "run_times": {"this_property": ["Our DFT code, r²SCAN+rVV10 single point with band energies, 5 runs (8 atoms, 96 k-points): from 9 s (bands at 72 k-points) to 42 s (bands at 278 k-points) on 16 vCPUs, summing to 1.8 min.", "Our DFT code, r²SCAN+rVV10 single point with band energies, 2 runs (8 atoms, 96 k-points): 17 s (bands at 9 k-points) and 19 s (bands at 1 k-point) on 4 vCPUs (Intel Xeon).", "BoltzTraP2, band interpolation and Boltzmann transport (8 atoms, 8 bands, 590 irreducible k-points): 35 s on 4 vCPUs (AMD EPYC).", "Together these used 34 vCPU-minutes."]}}